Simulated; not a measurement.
{"formula": "CuCoS4", "space_group": "P2/m", "property": "band gap", "method": {"name": "HSE06, without phonons or spin–orbit coupling", "program": "dft", "known_error": "In our tests HSE06 left no gap in two magnets that are measured to have one of about 1 eV or more."}, "notes": ["The calculation keeps the crystal's symmetry, so it could miss a gap that needs orbitals or charges to order, or atoms to pair.", "The remaining notes are on the crystal's structure and ground state.", "Without a U, r²SCAN can turn an insulating sulfide or selenide with moments into a metal, as r²SCAN did GaV₄S₈ in our tests, though most such metals had no gap in HSE06 either.", "r²SCAN can give a metal moments that are too large, or that the real one lacks, and can choose the wrong order."], "caution": "The crystal's structure or ground state is in some doubt; see the notes after the results.", "structure": {"cell": {"a": 4.635, "b": 3.55, "c": 5.627, "beta": 90.07}, "sites": [["Cu", "1a", 0, 0, 0], ["Co", "1h", 0.5, 0.5, 0.5], ["S", "2m", 0.1871, 0, 0.6009], ["S", "2n", 0.3312, 0.5, 0.1179]], "relaxed_in": "r²SCAN", "starting_structure": "a calculated one from the Open Quantum Materials Database"}, "values": {"band_gap_eV": 0.0}, "ground_state": {"method": "r²SCAN", "program": "dft", "energy_above_hull_meV_per_atom": 44, "band_gap_eV": 0.0, "magnetic_order": "ferromagnetic"}, "notes_on_the_results": {"notes": ["Neither spin has a gap at the Fermi level in HSE06.", "The remaining notes are on the crystal's structure and ground state.", "Another structure of this formula, one from the Materials Project in space group P2_1/c, lies 8 meV per atom below the crystal."]}, "run_times": {"this_property": ["HSE06 single point with band energies, 2 runs (6 atoms, 160 k-points, bands at 8 k-points, spin-polarised): 52 to 57 s each on 16 vCPUs (Intel Xeon).", "PBEsol+U single point, 2 runs (6 atoms, 24 k-points, spin-polarised): 4 to 6 s each on 4 vCPUs (Intel Xeon).", "PBEsol+U search for the lowest filling of the orbitals (6 atoms, 24 k-points, spin-polarised, light settings): 13 s on 4 vCPUs (Intel Xeon).", "Together these used 31 vCPU-minutes."]}}